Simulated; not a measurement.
{"formula": "CaPd2AsP", "space_group": "I4/mmm", "property": "optical response and colour of a metal", "method": {"name": "r²SCAN", "program": "dft", "known_error": "In our tests on 21 metals, its reflectance near 633 nm missed the measured one by 4 percentage points in the median, but by 19 to 28 in copper, TiN and AuAl₂, and in an earlier test by 38 in VN."}, "notes": ["The spectrum is that of independent particles, without local fields or spin–orbit coupling. The free electrons' damping isn't calculated, but taken as 0.1 eV. The transitions between bands are smeared by 0.1 eV, and their lifetimes, which would smooth peaks and dips, are left out.", "A reflectance is a flat surface's at normal incidence, and the colour is that of its mirror reflection in daylight. They and ε are means over polarisations. The film is free-standing and has that mean ε, and the sunlight is AM1.5G. The sphere is far smaller than the wavelength, and a value for a range is a mean over photon energy.", "The lowest plasmon is taken as the first energy at which ε₁ rises through zero with an ε₂ under 2, or under 5 if that zero is sharp. The strongest peak of energy loss can lie far higher. Over 8 eV ε₁ often grazes zero, so the plasmon can be many eV wide, and another zero could have counted. Its energy hasn't been tested against measurement."], "values": {"unscreened_plasma_energy_of_free_electrons_eV": 3.64, "least_unscreened_plasma_energy_over_polarisations_eV": 3.21, "polarisation_of_plasmon_and_onset": "across c", "lowest_plasmon_eV": 14.9, "interband_onset_eV": null, "reflectance_percent": {"450 nm": 41, "550 nm": 49, "633 nm": 56, "650 nm": 58}, "permittivity_at_633_nm": {"ε1": -5.4, "ε2": 11}, "interband_ε2": {"0.5 eV": 71, "0.75 eV": 56, "1 eV": 35, "1.25 eV": 23, "1.5 eV": 19, "2 eV": 11, "3 eV": 7.5, "5 eV": 7.6}, "plasmonic_quality_−ε1/ε2_at_633_nm": 0.49, "colour_CIELAB": {"L*": 76, "a*": 2, "b*": 9, "C*": 9}, "sunlight_absorbed_by_an_opaque_piece_percent": 41, "daylight_through_a_10_nm_film_percent": 41, "width_of_hyperbolic_range_eV": 0.0, "absorption_of_a_small_sphere_in_water_um2_per_um3": {"400 to 700 nm": 27, "700 to 1350 nm": 6.0}, "mean_interband_ε2_from_800_to_2500_nm": 39}, "structure": {"cell": {"a": 4.146, "c": 20.982}, "sites": [["Ca", "4e", 0, 0, 0.1157], ["Pd", "4c", 0, 0.5, 0], ["Pd", "4e", 0, 0, 0.3222], ["As", "4d", 0, 0.5, 0.25], ["P", "4e", 0, 0, 0.4334]], "relaxed_in": "r²SCAN", "starting_structure": "a calculated one, made by putting other elements into a structure from the Materials Project or the Crystallography Open Database and relaxing it with the learned potential PET-OMat"}, "ground_state": {"method": "r²SCAN", "program": "dft", "energy_above_hull_meV_per_atom": 48, "magnetic_order": "none"}, "notes_on_the_results": {"notes": ["The free electrons' plasma energy is 3.64 eV (3.8 across c and 3.2 along c). The plasmon is given for light polarised across c, where the crystal conducts best. That polarisation's ε₁ first rises through zero at 3.03 eV, but with an ε₂ of 5.5 that is too damped to count as a plasmon. The lowest zero that is sharp, or has little loss, is the plasmon at 14.90 eV.", "For light polarised across c, the ε₂ of the transitions between bands is already over 1 at 0.3 eV, the lowest energy that is looked at, so no onset is given. A clear window, in which it stays under 1 just above the plasmon, is looked for only where the plasmon lies under 5 eV.", "At 633 nm, by axis, ε is −7.2 + 11i across c and −1.9 + 11i along c. Depending on the polarisation, it reflects 61% across c and 47% along c, a contrast of 13 points by the unrounded values.", "The absorption of a small sphere of it in water has no strong, clear peak between 0.5 and 5 eV. The sphere's plasmon needs ε₁ near −3.5 and a small ε₂.", "From 2.12 eV to 3.03 eV, ε₁ is negative for one polarisation and positive for another, and that is the widest of several such stretches. But to count as hyperbolic it has to be larger in size than ε₂ in both, and no such range is 0.05 eV wide. Within that stretch it comes nearest at 2.54 eV, where ε is −3.4 + 7.3i across c and 4.4 + 9.7i along c."]}, "run_times": {"this_property": ["r²SCAN single point with independent-particle optics (10 atoms, 512 k-points, 152 bands, k·p interpolation between the k-points): 2.5 min on 4 vCPUs (Intel Xeon)."]}}